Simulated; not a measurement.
{"formula": "Cs3LaBi2Te6", "space_group": "C2/m", "property": "Bader charges", "method": {"name": "r²SCAN+rVV10, with Bader's analysis of the density", "program": "our DFT code", "known_error": "In our tests on over 100 crystals, our DFT code's and VASP's mean charges of an element differed by 0.01 e in the median, and by about 0.3 e at most, in perchlorates, where our DFT code's match a calculation with all the electrons."}, "notes": ["A Bader charge is not an oxidation state: in a salt it's usually smaller, and in an alloy it also counts how the atoms share the space.", "Our own script averages the atoms' charges, and gives any maximum of the density on a bond between two like atoms of a non-metal or metalloid to those atoms.", "The values leave out spin–orbit coupling.", "The remaining notes are on the crystal's structure and ground state.", "Without spin–orbit coupling, the gap in r²SCAN+rVV10 of a compound of Pb, Bi or Po can be far wider than the real one, as it is in PbTe and Bi₂Te₃.", "With spin–orbit coupling a gap in r²SCAN+rVV10 is usually too narrow, so it needn't be nearer the real one than the gap without."], "structure": {"cell": {"a": 8.033, "b": 13.914, "c": 9.266, "beta": 106.81}, "sites": [["Cs", "2a", 0, 0, 0], ["Cs", "4g", 0, 0.3361, 0], ["La", "2d", 0, 0.5, 0.5], ["Bi", "4h", 0, 0.1669, 0.5], ["Te", "4i", 0.224, 0, 0.6951], ["Te", "8j", 0.2362, 0.3295, 0.6966]], "relaxed_in": "r²SCAN+rVV10", "starting_structure": "a calculated one from the Alexandria database"}, "values": {"mean_charges_e": {"Cs": 0.75, "La": 1.76, "Bi": 0.91, "Te": -0.97}, "mean_basin_volumes_Å3": {"Cs": 40.9, "La": 24.1, "Bi": 27.0, "Te": 49.0}}, "ground_state": {"method": "r²SCAN+rVV10", "program": "our DFT code", "energy_above_hull_meV_per_atom": 7, "magnetic_order": "none"}, "run_times": {"this_property": ["Our DFT code, r²SCAN+rVV10 single point with Bader charges (12 atoms, 100 k-points): 28 s on 16 vCPUs (Intel Xeon)."]}}